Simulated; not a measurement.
{"formula": "MnSc2SnO6", "space_group": "R3", "property": "surface energy and band edges", "of": {"face": "(1 0 -1 1)", "terminations": ["O, with Mn at 0.39 Å beneath it as cut", "O, with Sc at 0.37 Å beneath it as cut"]}, "method": {"name": "r²SCAN+U (U = 1.7 eV on Mn) on a slab", "program": "dft"}, "notes": ["The cut breaks 11.1 Sc–O (2.07 to 2.21 Å), 7.4 Mn–O (2.11 to 2.34 Å) and 3.7 Sn–O (2.13 Å) bonds per nm², for the two new faces together.", "The slab's two sides differ, so its energy and stress are their means, and any pair of numbers is in the order of the terminations.", "With a U, the d or f electrons at a face may have several states, and no other was sought.", "The slab is bare and stoichiometric. A learned potential (PET-OMat) chose its cut.", "The values leave out spin–orbit coupling.", "The remaining notes are on the crystal's structure and ground state.", "In our tests on oxides of divalent Mn or Ni, the gap in r²SCAN with a U was mostly too narrow, by up to 1.8 eV.", "r²SCAN+U can choose the wrong magnetic order, or give one to a crystal that really has none."], "caution": "Some of these results are doubtful; see the notes after them.", "structure": {"cell": {"a": 5.352, "c": 14.373}, "sites": [["Mn", "3a", 0, 0, 0], ["Sc", "3a", 0, 0, 0.2164], ["Sc", "3a", 0, 0, 0.7188], ["Sn", "3a", 0, 0, 0.5111], ["O", "9b", 0.0044, 0.3122, 0.1152], ["O", "9b", 0.0486, 0.6811, 0.2781]], "relaxed_in": "r²SCAN+U (U = 1.7 eV on Mn)", "starting_structure": "a calculated one from the Alexandria database", "slab": {"atoms": 100, "thickness_A": 22.1, "surface_cell": {"a": 5.7, "b": 9.48, "gamma": 85.9}}}, "values": {"mean_surface_energy_J_per_m2": null, "ionisation_energy_eV": null, "electron_affinity_eV": null}, "ground_state": {"method": "r²SCAN+U", "program": "dft", "energy_above_hull_meV_per_atom": 35, "magnetic_order": "antiferromagnetic"}, "notes_on_the_results": {"notes": ["As cut, the slab has an electric field inside, from a polar cut or from charge that passes between its sides, and it wasn't relaxed. Another termination of this face needn't have one. Such a field tilts a slab's levels, and makes its energy depend on its thickness. So its figures are unreliable, and none is given as a value."], "on_the_method": {"known_error": "None applies, since it gives no value."}}, "run_times": {"this_property": ["The learned potential PET-OMat, first guess at the structure, which DFT may not use (20 atoms): 15 s on 4 vCPUs (AMD EPYC).", "The learned potential PET-OMat, screening and relaxations of candidate slabs, 5 runs: from 59 s (at most 96 atoms, 1 face) to 5.3 min (at most 200 atoms, 6 faces) on 16 vCPUs, summing to 13 min.", "r²SCAN+U single point, 19 runs (spin-polarised): from 16 s (20 atoms, 60 k-points) to 26 min (100 atoms, 60 k-points, cell with vacuum) on 16 vCPUs, summing to 71 min.", "r²SCAN+U single point (100 atoms, 66 k-points, spin-polarised, cell with vacuum): 7.8 min on 32 vCPUs (AMD EPYC).", "r²SCAN+U relaxation in a fixed cell, 4 runs (9 k-points, spin-polarised, cell with vacuum): from 41 s (40 atoms, 5 steps) to 76 s (60 atoms, 6 steps) on 16 vCPUs, summing to 3.7 min.", "r²SCAN+U single point with band energies, 3 runs (spin-polarised): from 9 s (20 atoms, 36 k-points, bands at 1 k-point) to 2.7 min (60 atoms, 16 k-points, bands at 38 k-points, cell with vacuum) on 16 vCPUs (AMD EPYC), summing to 5.3 min.", "HSE06 single point with band energies (20 atoms, 36 k-points, bands at 2 k-points, spin-polarised): 71 s on 16 vCPUs (AMD EPYC).", "HSE06 single point, 2 runs (40 atoms, spin-polarised, cell with vacuum): 1.8 min (9 k-points) and 2.4 min (6 k-points) on 16 vCPUs (AMD EPYC).", "Together these used 30 vCPU-hours.", "These runs were for 5 cuts of its faces together."]}}